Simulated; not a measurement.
{"formula": "AgPN2", "space_group": "I-42d", "property": "lattice thermal conductivity", "of": {"temperature_K": 600}, "method": {"name": "the phonons' Boltzmann equation with three-phonon, four-phonon and isotope scattering, and wave-like tunnelling between branches, on forces from r²SCAN", "program": "The DFT code, phono3py 4.13 and FourPhonon 1.3, with our own scripts for the force constants", "known_error": "In our test of r²SCAN near 300 K on 44 crystals that are bonded in three dimensions, it lay typically 13% above single crystals' measured values and 50% above polycrystals', and one in ten was off by a factor of 2."}, "notes": ["The crystal is taken as perfectly ordered, and any mixing of its elements on one kind of site, as in a solid solution, would usually lower the conductivity, and greatly if their masses differ widely.", "The conductivity is a mean over directions, for the perfect lattice as it is at 0 K, whether or not that survives to this temperature.", "The force constants were fitted to the forces in 140 randomly displaced supercells, with Born charges found by perturbation theory with r²SCAN.", "The strongest bonds set the cubic forces' share, which says little of a loosely held atom.", "The carriers' medians are weighted by the heat that each mode carries, and that of the free path needn't be the product of the other two. These medians follow whichever modes still carry the heat, so more scattering can raise them.", "Branches are counted from the lowest at each wavevector.", "The phonons' mesh has 1,134 wavevectors, and a listed mode's share of the heat is that of all its equivalent wavevectors together. The modes nearest Γ also stand for the longer waves that the mesh misses, so their shares, and those of the lowest frequencies, depend on the mesh. The four-phonon rates are sampled at random, so the lifetime and share of a mode that is scattered mostly that way can be far off.", "Tunnelling between branches is in the conductivity, and is left out of the shares of the heat and of the medians.", "Wavevectors q are in the reciprocal axes of the conventional cell.", "The remaining notes are on the crystal's structure and ground state.", "The gap in r²SCAN is typically 20 to 30% too narrow, by our tests."], "values": {"conductivity_W_per_m_K": 7.1, "conductivity_by_axis_W_per_m_K": {"a": 7.2, "b": 7.2, "c": 7.0}, "isotopically_pure_conductivity_W_per_m_K": 7.2, "conductivity_in_100_nm_grains_W_per_m_K": 5.0, "frequency_below_which_heat_is_carried_in_100_nm_grains_cm-1": {"50%": 227, "90%": 469}, "percent_of_heat_by_the_lowest_three_branches_in_100_nm_grains": 42, "lattice_thermal_diffusivity_mm2_per_s": 2.2, "isochoric_heat_capacity_MJ_per_m3_K": 3.27, "heat_carriers": {"median_free_path_nm": 41, "median_speed_km_per_s": 3.3, "median_lifetime_ps": 15, "percent_of_heat_capacity_that_carries_half_the_heat": 0.73}, "frequency_below_which_heat_is_carried_cm-1": {"50%": 65, "90%": 439}, "percent_of_heat_by_frequency_cm-1": {"0 to 100": 60, "100 to 200": 1, "200 to 300": 14, "300 to 400": 11, "400 to 500": 7, "500 to 600": 3, "over 600": 3}, "percent_of_heat_by_branch": {"1": 22, "2": 21, "3": 17, "4": 0, "5": 0, "6": 0, "7 to 24": 39}, "modes_that_carry_the_most_heat": [{"branch": 3, "at": "q = (1/9, 0, 0)", "equivalent_wavevectors": 4, "frequency_cm-1": 52, "speed_km_per_s": 6.2, "lifetime_ps": 29, "percent_of_heat": 5.5}, {"branch": 2, "at": "q = (1/9, 0, 0)", "equivalent_wavevectors": 4, "frequency_cm-1": 32, "speed_km_per_s": 3.8, "lifetime_ps": 63, "percent_of_heat": 4.5}, {"branch": 3, "at": "q = (0, 0, 1/7)", "equivalent_wavevectors": 2, "frequency_cm-1": 41, "speed_km_per_s": 5.8, "lifetime_ps": 69, "percent_of_heat": 4.5}, {"branch": 3, "at": "q = (1/9, 0, 1/7)", "equivalent_wavevectors": 8, "frequency_cm-1": 65, "speed_km_per_s": 5.1, "lifetime_ps": 17, "percent_of_heat": 3.5}, {"branch": 1, "at": "q = (1/9, 0, 1/7)", "equivalent_wavevectors": 8, "frequency_cm-1": 31, "speed_km_per_s": 2.9, "lifetime_ps": 51, "percent_of_heat": 3.4}, {"branch": 1, "at": "q = (1/9, 1/9, 1/7)", "equivalent_wavevectors": 8, "frequency_cm-1": 39, "speed_km_per_s": 3.1, "lifetime_ps": 44, "percent_of_heat": 3.1}, {"branch": 2, "at": "q = (1/9, 0, 1/7)", "equivalent_wavevectors": 8, "frequency_cm-1": 36, "speed_km_per_s": 3.3, "lifetime_ps": 31, "percent_of_heat": 2.8}, {"branch": 2, "at": "q = (1/9, 1/9, 1/7)", "equivalent_wavevectors": 8, "frequency_cm-1": 47, "speed_km_per_s": 3.2, "lifetime_ps": 33, "percent_of_heat": 2.5}], "heat_capacity_weighted_anharmonic_linewidth_percent_of_frequency": 3.3, "cubic_forces_at_classical_thermal_displacements_percent_of_harmonic": 19, "four_phonon_percent_of_heat_carrying_phonons_scattering": 26, "tunnelling_percent_of_conductivity": 8}, "structure": {"cell": {"a": 4.868, "c": 7.447}, "sites": [["Ag", "4a", 0, 0, 0], ["P", "4b", 0, 0, 0.5], ["N", "8d", 0.3785, 0.25, 0.125]], "relaxed_in": "r²SCAN", "starting_structure": "a calculated one from the Alexandria database"}, "ground_state": {"method": "r²SCAN", "program": "dft", "energy_above_hull_meV_per_atom": 114, "magnetic_order": "none"}, "notes_on_the_results": {"notes": ["The conductivity would be 42% higher without four-phonon scattering, and unchanged in the relaxation-time approximation.", "Our own correction for the longest sound waves, which phono3py's mesh samples poorly, gives 13% of the conductivity.", "The grains' walls are taken to scatter every phonon. The conductivity in grains includes 0.59 W/(m K) of tunnelling, which was calculated again with the walls' scattering added to the modes' widths.", "Tunnelling isn't calculated again for the mean values without four-phonon scattering and with one isotope of each element, but is held at 0.59 W/(m K).", "By the fitted force constants, the lowest optical mode at Γ is 97 cm⁻¹, moving the atoms mostly along c, with 100% of its kinetic energy on Ag; and the lowest mode of the waves that double the cell, at q = (1/2, 0, 1/2), is 78 cm⁻¹, with 86% of its kinetic energy on Ag. A mode can be low because its atoms are heavy, so these shares needn't show which atom is held most loosely.", "A separate calculation of its harmonic spectrum, by frozen waves, found no imaginary mode at its own wavevectors."]}, "run_times": {"this_property": ["Drawing of randomly displaced supercells: 1 s on 4 vCPUs (AMD EPYC).", "r²SCAN single point, 144 runs: from 8 s (24 atoms, 12 k-points) to 38 s (40 atoms, 12 k-points) on 4 vCPUs, summing to 38 min.", "r²SCAN DFPT permittivity and Born charges with their ground state (8 atoms, 5×5×5 k-mesh, further k-points of its own for the field's response): 13 s on 4 vCPUs (AMD EPYC).", "phono3py and FourPhonon, phonon Boltzmann transport with three-phonon scattering and randomly sampled four-phonon processes, after a fit of force constants to given forces (8 atoms, 1,134 three-phonon q-points): 3.5 min on 16 vCPUs (AMD EPYC).", "Together these used 3.4 vCPU-hours."]}}